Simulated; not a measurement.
{"material": "amorphous SiO₂/largely crystalline HfO₂ with an oxide layer of Li", "family": "dipole layers between amorphous silica and largely crystalline hafnia", "design": {"dopant": "Li", "codopant": null, "share": 50}, "added_cations_1e14_per_cm2": {"Li": 7.26}, "method": "Learned potentials made this structure. NEP89 quenched the two films, and PET-MAD relaxed them, and then, with every mass set to 25 u, melted the middle of the stack at 5000 K, held it at 3200 K for 4.5 ps, cooled it to 1400 K in 9 ps and then to 100 K, and relaxed it. r²SCAN at 500 eV (PAW, Γ point, dipole correction) then relaxed it for up to 12 steps, towards 0.12 eV/Å. Atoms tagged 0 stayed where the potentials put them, and those tagged 2 moved as one body. The undoped stacks' and crystalline oxides' values were calculated beforehand in the DFT code, with the same PAW files. A threshold shift is the vacuum step of a blank, which is the same stack with a layer of HfO₂, less this stack's.", "check_against_measurements": "This method missed its check: for six elements, differences between mean shifts were 0.32 V off, where 0.25 was allowed and predicting no change gives 0.44. That supports a large change's direction, and not its size. The other quantities are unchecked. No measured shift was compared for Li.", "limits": "There is no silicon channel, gate metal or fixed charge, and the layer was put at the interface by hand. The potentials have no explicit long-range electrostatics. PET-MAD's energies favour large dipoles more than r²SCAN's do, so it probably exaggerates differences between layers. The slab's free faces can set its gap. The melt's height is fixed by an assumed volume for each oxide, which the added thickness mostly repeats.", "note": "This is one small glass. Its step scatters from glass to glass by 0.6 to 1.2 V, depending on the layer, so only the mean of many is a prediction. A state's shares are as the DFT code divides it among the atoms, and another division would give other shares.", "zero_of_the_shifts": "The blank only adds HfO₂ to HfO₂, which should shift nothing, yet its vacuum step lies 0.26 ± 0.05 V from that of the stack with no layer, for an unknown cause. So the zero of these shifts is unsure by about that much, and those from the blank were mostly more negative than the measured ones.", "threshold_shift_of_all_cells_V": {"mean": -0.852, "standard_error": 0.079, "cells": 126, "mean_from_the_stack_with_no_layer": -0.586}, "r2SCAN": {"vacuum_step_hafnia_less_silica_eV": -1.992, "slab_gap_eV": 3.952, "highest_filled_state_shares": {"O": 0.95, "Si": 0.05, "Hf": 0.0, "Li": 0.0}, "lowest_empty_state_shares": {"O": 0.4, "Si": 0.0, "Hf": 0.6, "Li": 0.0}, "threshold_shift_V": 0.29, "largest_force_left_eV_per_angstrom": 0.091, "dopants": {"Li": {"effective_coordination_number": 2.76, "oxygen_bond_angstrom": 1.942, "share_of_its_oxygens_on_Si": 0.44, "share_of_its_oxygens_on_Hf": 0.67}}, "Si_O_Si_bridges": 46, "oxygens_on_one_Si": 5, "O_O_bonds": 0}, "structure_from_the_learned_potentials": {"cell_angstrom": [10.5, 10.5, 27.0], "elements": "O O O O O Si Si Si Si O Si Si O O O O O O O O Si Si O O Si Si O O O O Si O O Si Si O O Si O O Si Si Si Si O Si O O O O O O Si Si O O O Si O O O O O Si O O O O O Si O O Hf O Hf Hf Hf Hf O O O O O O O O O O O Hf O O O O O O O O O O O O O O Hf Hf Hf O O O O O Hf Hf Hf O O O O O Hf Hf Hf Hf Hf Hf O Hf O Hf Hf O O O O O Hf Hf O O Hf O O O Li O Li Li O O Li Li O Li Li Li", "tags": "011010011110010011100101011000111100001111111011100001110000000000111001221111211121211221222121121212211212212121211212122122221122111121222112111111111111", "positions_angstrom": [[1.5, 6.109, 8.408], [10.183, 1.588, 11.786], [10.218, 9.441, 11.592], [9.453, 1.032, 5.082], [9.606, 6.87, 12.134], [4.208, 8.184, 6.087], [9.647, 2.476, 5.876], [8.708, 5.483, 11.908], [0.107, 7.926, 11.259], [3.768, 9.426, 10.476], [8.16, 4.214, 9.296], [3.072, 6.487, 8.275], [7.533, 4.379, 7.778], [9.958, 4.386, 12.134], [8.498, 3.562, 5.463], [2.8, 2.696, 7.401], [2.291, 1.382, 9.734], [1.409, 3.402, 10.949], [4.198, 7.631, 12.227], [9.347, 2.106, 7.44], [7.524, 4.675, 6.191], [10.331, 3.076, 11.135], [7.769, 8.031, 7.52], [4.111, 3.062, 10.569], [6.704, 9.218, 7.55], [10.448, 6.428, 8.6], [6.791, 7.521, 13.026], [3.265, 4.152, 5.316], [8.193, 6.123, 5.807], [9.105, 8.671, 5.28], [2.675, 2.353, 11.014], [6.231, 2.921, 12.181], [9.22, 0.399, 9.583], [5.674, 2.574, 10.665], [9.963, 10.041, 5.593], [0.976, 9.902, 5.074], [5.645, 8.907, 6.365], [2.952, 1.328, 8.265], [5.546, 0.882, 10.799], [2.782, 1.661, 12.448], [5.322, 6.968, 13.187], [3.279, 7.919, 10.941], [9.332, 0.285, 11.212], [6.34, 4.162, 13.229], [9.58, 5.142, 8.832], [2.338, 2.895, 5.844], [7.961, 0.092, 11.969], [3.564, 6.826, 9.794], [7.846, 5.319, 10.577], [3.351, 7.867, 7.44], [0.69, 3.065, 5.712], [9.98, 10.101, 7.215], [4.397, 5.188, 5.954], [4.943, 10.287, 9.713], [5.967, 9.22, 9.045], [5.213, 5.306, 12.968], [5.934, 4.643, 5.751], [2.359, 10.478, 5.689], [3.961, 5.355, 7.523], [3.424, 9.337, 5.267], [2.252, 0.192, 7.321], [2.692, 1.472, 5.094], [4.458, 0.77, 8.529], [8.807, 7.499, 6.413], [10.143, 7.243, 7.276], [4.354, 6.725, 5.34], [10.269, 7.546, 9.76], [9.199, 3.106, 10.012], [6.726, 3.179, 9.657], [9.003, 0.622, 7.997], [7.481, 0.161, 7.567], [1.73, 7.844, 11.487], [3.942, 5.05, 21.498], [5.092, 3.299, 21.922], [8.062, 8.471, 17.774], [5.397, 3.404, 16.557], [0.369, 5.048, 14.141], [0.198, 7.16, 16.554], [10.341, 3.309, 21.926], [9.937, 1.266, 17.307], [3.93, 6.695, 17.912], [1.054, 4.996, 16.26], [2.649, 3.307, 21.873], [8.903, 3.599, 16.962], [5.412, 5.05, 20.109], [3.964, 3.417, 18.049], [9.187, 6.591, 17.837], [5.411, 8.552, 20.106], [10.338, 10.308, 21.921], [5.846, 10.342, 15.898], [7.896, 10.306, 21.872], [7.938, 8.556, 19.915], [5.412, 1.554, 20.104], [4.681, 1.384, 16.696], [2.647, 10.304, 21.869], [2.06, 5.7, 13.7], [6.572, 5.258, 16.384], [2.691, 1.559, 19.914], [10.474, 3.107, 14.568], [2.689, 8.558, 19.909], [6.93, 8.384, 16.062], [5.089, 10.303, 21.919], [5.086, 6.801, 21.921], [7.792, 4.953, 13.18], [5.358, 6.934, 16.544], [1.277, 10.309, 20.396], [2.928, 1.622, 17.738], [7.94, 5.055, 19.917], [10.337, 6.805, 21.922], [1.926, 8.045, 16.0], [7.895, 6.809, 21.872], [5.44, 10.492, 14.061], [6.53, 3.303, 20.397], [8.111, 1.612, 17.76], [1.28, 3.309, 20.398], [4.54, 9.0, 16.867], [6.683, 6.902, 18.289], [7.941, 1.558, 19.916], [7.11, 10.296, 18.159], [7.899, 3.306, 21.874], [2.701, 5.028, 17.676], [3.939, 8.552, 21.495], [9.19, 8.556, 21.5], [7.915, 5.099, 17.834], [6.526, 6.802, 20.397], [9.193, 5.055, 21.501], [2.645, 6.808, 21.865], [3.945, 1.552, 21.497], [1.443, 6.82, 18.264], [0.327, 2.884, 16.546], [6.528, 10.304, 20.396], [0.161, 8.558, 20.11], [1.46, 3.268, 18.258], [6.714, 3.266, 18.219], [2.052, 10.321, 18.198], [6.183, 3.399, 14.626], [9.193, 1.558, 21.501], [2.806, 8.496, 17.737], [0.163, 1.561, 20.11], [2.69, 5.052, 19.912], [1.275, 6.806, 20.394], [9.702, 8.854, 16.813], [4.043, 4.881, 16.069], [0.161, 5.057, 20.108], [4.062, 0.399, 12.878], [2.015, 1.911, 16.009], [3.678, 5.087, 14.237], [8.154, 2.79, 14.988], [9.758, 6.513, 14.895], [4.653, 7.146, 14.657], [7.343, 8.897, 12.012], [1.628, 1.87, 13.98], [7.249, 1.385, 15.996], [8.041, 7.458, 14.481], [6.571, 0.9, 12.791], [2.679, 7.396, 14.351]]}, "structure_after_r2SCAN": {"cell_angstrom": [10.5, 10.5, 27.0], "elements": "O O O O O Si Si Si Si O Si Si O O O O O O O O Si Si O O Si Si O O O O Si O O Si Si O O Si O O Si Si Si Si O Si O O O O O O Si Si O O O Si O O O O O Si O O O O O Si O O Hf O Hf Hf Hf Hf O O O O O O O O O O O Hf O O O O O O O O O O O O O O Hf Hf Hf O O O O O Hf Hf Hf O O O O O Hf Hf Hf Hf Hf Hf O Hf O Hf Hf O O O O O Hf Hf O O Hf O O O Li O Li Li O O Li Li O Li Li Li", "tags": "011010011110010011100101011000111100001111111011100001110000000000111001221111211121211221222121121212211212212121211212122122221122111121222112111111111111", "positions_angstrom": [[1.5, 6.109, 8.408], [10.275, 1.62, 11.745], [10.238, 9.465, 11.581], [9.453, 1.032, 5.082], [9.667, 6.886, 12.124], [4.208, 8.184, 6.087], [9.647, 2.476, 5.876], [8.763, 5.503, 11.888], [0.145, 7.957, 11.242], [3.794, 9.434, 10.475], [8.178, 4.22, 9.291], [3.072, 6.487, 8.275], [7.533, 4.379, 7.778], [10.028, 4.423, 12.094], [8.498, 3.562, 5.463], [2.8, 2.696, 7.401], [2.301, 1.391, 9.736], [1.464, 3.456, 10.899], [4.241, 7.631, 12.211], [9.347, 2.106, 7.44], [7.524, 4.675, 6.191], [10.391, 3.112, 11.096], [7.769, 8.031, 7.52], [4.151, 3.078, 10.525], [6.704, 9.218, 7.55], [10.454, 6.444, 8.601], [6.884, 7.548, 12.916], [3.265, 4.152, 5.316], [8.193, 6.123, 5.807], [9.105, 8.671, 5.28], [2.712, 2.392, 10.981], [6.248, 2.942, 12.166], [9.232, 0.411, 9.581], [5.704, 2.579, 10.645], [9.963, 10.041, 5.593], [0.976, 9.902, 5.074], [5.645, 8.907, 6.365], [2.952, 1.328, 8.265], [5.572, 0.89, 10.793], [2.832, 1.731, 12.426], [5.418, 6.997, 13.129], [3.311, 7.928, 10.928], [9.385, 0.332, 11.206], [6.415, 4.18, 13.202], [9.578, 5.167, 8.835], [2.338, 2.895, 5.844], [8.023, 0.179, 11.989], [3.579, 6.823, 9.79], [7.862, 5.316, 10.588], [3.351, 7.867, 7.44], [0.69, 3.065, 5.712], [9.98, 10.101, 7.215], [4.397, 5.188, 5.954], [4.959, 10.295, 9.71], [5.981, 9.225, 9.048], [5.3, 5.335, 12.941], [5.934, 4.643, 5.751], [2.359, 10.478, 5.689], [3.961, 5.355, 7.523], [3.424, 9.337, 5.267], [2.252, 0.192, 7.321], [2.692, 1.472, 5.094], [4.458, 0.77, 8.529], [8.807, 7.499, 6.413], [10.143, 7.243, 7.276], [4.354, 6.725, 5.34], [10.287, 7.572, 9.751], [9.241, 3.123, 9.995], [6.775, 3.164, 9.654], [9.003, 0.622, 7.997], [7.481, 0.161, 7.567], [1.765, 7.881, 11.472], [4.154, 5.132, 21.444], [5.304, 3.381, 21.869], [8.245, 8.557, 17.721], [5.526, 3.512, 16.532], [0.477, 5.137, 14.079], [0.362, 7.259, 16.489], [10.554, 3.391, 21.873], [10.126, 1.4, 17.318], [4.106, 6.778, 17.85], [1.187, 5.089, 16.215], [2.862, 3.389, 21.82], [9.05, 3.692, 16.837], [5.625, 5.133, 20.055], [4.133, 3.511, 18.03], [9.361, 6.664, 17.766], [5.624, 8.634, 20.053], [10.551, 10.39, 21.868], [6.016, 10.427, 15.847], [8.109, 10.388, 21.818], [8.151, 8.638, 19.861], [5.625, 1.636, 20.05], [4.88, 1.472, 16.685], [2.859, 10.386, 21.816], [2.163, 5.792, 13.661], [6.7, 5.333, 16.349], [2.903, 1.641, 19.861], [10.654, 3.183, 14.504], [2.902, 8.64, 19.856], [7.113, 8.472, 16.002], [5.301, 10.385, 21.866], [5.299, 6.883, 21.868], [7.876, 4.947, 13.173], [5.538, 7.05, 16.501], [1.49, 10.391, 20.343], [3.107, 1.708, 17.687], [8.152, 5.137, 19.863], [10.55, 6.887, 21.869], [2.096, 8.148, 15.94], [8.107, 6.891, 21.819], [5.51, 10.563, 14.04], [6.743, 3.385, 20.343], [8.282, 1.696, 17.691], [1.493, 3.391, 20.345], [4.719, 9.084, 16.833], [6.869, 6.984, 18.235], [8.154, 1.64, 19.862], [7.293, 10.375, 18.121], [8.111, 3.388, 21.82], [2.855, 5.12, 17.616], [4.152, 8.634, 21.441], [9.402, 8.638, 21.446], [8.084, 5.18, 17.763], [6.739, 6.885, 20.344], [9.405, 5.137, 21.447], [2.858, 6.89, 21.812], [4.157, 1.634, 21.444], [1.62, 6.912, 18.203], [0.502, 2.986, 16.492], [6.74, 10.386, 20.343], [0.374, 8.64, 20.056], [1.637, 3.359, 18.203], [6.902, 3.347, 18.168], [2.24, 10.406, 18.156], [6.279, 3.426, 14.608], [9.406, 1.64, 21.448], [2.981, 8.582, 17.677], [0.375, 1.644, 20.057], [2.903, 5.135, 19.859], [1.488, 6.889, 20.34], [9.889, 8.955, 16.79], [4.141, 4.928, 16.013], [0.373, 5.139, 20.054], [4.109, 0.476, 12.869], [2.187, 1.991, 15.968], [3.762, 5.131, 14.195], [8.305, 2.882, 14.941], [9.886, 6.612, 14.857], [4.806, 7.202, 14.622], [7.372, 8.986, 11.932], [1.694, 1.939, 13.942], [7.484, 1.389, 15.91], [8.187, 7.553, 14.367], [6.629, 0.99, 12.778], [2.832, 7.491, 14.283]]}, "run_times": ["melt and quench of 2 cells with the learned potential PET-MAD, 64 runs (156 atoms): 1,979 to 5,468 s each on 4 vCPUs (AMD EPYC, Intel Xeon).", "r²SCAN relaxation, 126 runs (156 atoms): 79 to 797 s each on 16 vCPUs (AMD EPYC, Intel Xeon).", "HSE06 single point, 4 runs (156 atoms): 360 to 636 s each on 16 vCPUs (AMD EPYC, Intel Xeon)."]}